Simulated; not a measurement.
{"formula": "SrCaPtAl", "space_group": "R3m", "property": "plasma frequency and Fermi velocity", "method": {"name": "r²SCAN+rVV10", "program": "The DFT code and BoltzTraP2 26.3.1", "known_error": "In our tests on 28 metals, its plasma frequencies missed the measured ones by 13% in the median and were mostly too high, most of all in the magnets Fe and FeSn, at 1.7 and 2.6 times the measured."}, "notes": ["BoltzTraP2 interpolated the bands from 169 irreducible k-points. The sums over the Fermi surface are at 300 K, without spin–orbit coupling. The plasma frequency is Drude's, unscreened. All electrons are taken to have one mean free path λ, which isn't calculated. Correlations that make electrons heavier are left out."], "structure": {"cell": {"a": 4.301, "c": 23.384}, "sites": [["Sr", "3a", 0, 0, 0], ["Ca", "3a", 0, 0, 0.1756], ["Pt", "3a", 0, 0, 0.4266], ["Al", "3a", 0, 0, 0.7603]], "relaxed_in": "r²SCAN+rVV10", "starting_structure": "a calculated one from the Alexandria database"}, "values": {"plasma_frequency_eV": 4.09, "rms_fermi_velocity_1e5_m_per_s": 5.31, "resistivity_times_mean_free_path_1e-16_ohm_m2": 16.8, "lowest_plasma_frequency_eV": 3.52, "highest_plasma_frequency_eV": 4.34, "resistivity_times_mean_free_path_along_best_axis_1e-16_ohm_m2": 15.4, "resistivity_times_mean_free_path_along_worst_axis_1e-16_ohm_m2": 20.7}, "ground_state": {"method": "r²SCAN+rVV10", "program": "dft", "energy_above_hull_meV_per_atom": 76, "magnetic_order": "none"}, "notes_on_the_results": {"notes": ["The plasma frequency is 4.34 eV in the ab plane and 3.52 along c, with a root mean square of 4.09. On their own k-mesh, these sums have 0.71 states per eV and atom at the Fermi level.", "The resistivity times λ is 15.4 × 10⁻¹⁶ Ω m² in the ab plane and 20.7 along c, with a harmonic mean of 16.8."]}, "run_times": {"this_property": ["r²SCAN+rVV10 single point with band energies, 2 runs (4 atoms, 392 k-points): 14 s (bands at 66 k-points) and 24 s (bands at 169 k-points) on 4 vCPUs (AMD EPYC).", "r²SCAN+rVV10 single point with band energies (4 atoms, 392 k-points, bands at 320 k-points): 12 s on 16 vCPUs (AMD EPYC).", "BoltzTraP2, band interpolation and Boltzmann transport, 2 runs (4 atoms, 4 bands): 6 s (169 irreducible k-points) and 7 s (66 irreducible k-points) on 4 vCPUs (AMD EPYC).", "Together these used 6.6 vCPU-minutes."]}}